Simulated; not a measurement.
{"formula": "Y2Se2S", "space_group": "Immm", "property": "lattice thermal conductivity", "of": {"temperature_K": 600}, "method": {"name": "the phonons' Boltzmann equation with three-phonon, four-phonon and isotope scattering, and wave-like tunnelling between branches, on forces from r²SCAN+rVV10", "program": "The DFT code, phono3py 4.13 and FourPhonon 1.3, with our own scripts for the force constants", "known_error": "In our test of r²SCAN near 300 K on 44 crystals that are bonded in three dimensions, it lay typically 13% above single crystals' measured values and 50% above polycrystals', and one in ten was off by a factor of 2."}, "notes": ["Se and S are ordered here on sites with like surroundings, over which a real sample may mix them at random. The conductivity is the ordered model's. Scattering by disorder is left out, so the disordered alloy's may be several times lower, above all where it mixes unlike masses.", "The conductivity is a mean over directions, for the perfect lattice as it is at 0 K, whether or not that survives to this temperature.", "The force constants were fitted to the forces in 138 randomly displaced supercells, with Born charges found by perturbation theory with r²SCAN.", "The strongest bonds set the cubic forces' share, which says little of a loosely held atom.", "The carriers' medians are weighted by the heat that each mode carries, and that of the free path needn't be the product of the other two. These medians follow whichever modes still carry the heat, so more scattering can raise them.", "The carriers' speed along a direction is only its part that way, and the figures that name no direction are of the mean.", "Branches are counted from the lowest at each wavevector.", "The phonons' mesh has 2,470 wavevectors, and a listed mode's share of the heat is that of all its equivalent wavevectors together. The modes nearest Γ also stand for the longer waves that the mesh misses, so their shares, and those of the lowest frequencies, depend on the mesh.", "Tunnelling between branches is in the conductivity, and is left out of the shares of the heat and of the medians.", "Wavevectors q are in the reciprocal axes of the conventional cell.", "The remaining notes are on the crystal's structure and ground state.", "The gap in r²SCAN+rVV10 is typically 20 to 30% too narrow, by our tests."], "structure": {"cell": {"a": 3.971, "b": 5.656, "c": 12.222}, "sites": [["Y", "4i", 0, 0, 0.1567], ["Se", "4j", 0.5, 0, 0.3223], ["S", "2b", 0, 0.5, 0.5]], "relaxed_in": "r²SCAN+rVV10", "starting_structure": "a calculated one, made by putting other elements into a structure from the Materials Project or the Crystallography Open Database and relaxing it with the learned potential PET-OMat"}, "values": {"conductivity_W_per_m_K": 3.9, "conductivity_by_axis_W_per_m_K": {"a": 5.1, "b": 4.5, "c": 2.1}, "isotopically_pure_conductivity_W_per_m_K": 3.9, "conductivity_in_100_nm_grains_W_per_m_K": 2.9, "conductivity_by_axis_within_one_100_nm_grain_W_per_m_K": {"a": 3.8, "b": 3.6, "c": 1.4}, "frequency_below_which_heat_is_carried_in_100_nm_grains_cm-1": {"50%": 68, "90%": 146}, "percent_of_heat_by_the_lowest_three_branches_in_100_nm_grains": 71, "lattice_thermal_diffusivity_mm2_per_s": 2.6, "isochoric_heat_capacity_MJ_per_m3_K": 1.49, "heat_carriers": {"median_free_path_nm": 19, "median_speed_km_per_s": 2.4, "median_lifetime_ps": 6.8, "percent_of_heat_capacity_that_carries_half_the_heat": 2.6}, "heat_carriers_along_the_best_direction": {"median_speed_km_per_s": 2.0, "median_lifetime_ps": 7.4, "percent_of_heat_capacity_that_carries_half_the_heat": 1.6}, "heat_carriers_along_the_worst_direction": {"median_speed_km_per_s": 1.8, "median_lifetime_ps": 16, "percent_of_heat_capacity_that_carries_half_the_heat": 0.32}, "frequency_below_which_heat_is_carried_cm-1": {"50%": 56, "90%": 132}, "percent_of_heat_by_frequency_cm-1": {"0 to 20": 13, "20 to 40": 20, "40 to 60": 20, "60 to 80": 16, "80 to 100": 10, "100 to 120": 6, "120 to 140": 6, "140 to 160": 2, "160 to 180": 2, "over 180": 4}, "percent_of_heat_by_branch": {"1": 32, "2": 27, "3": 20, "4": 4, "5": 3, "6": 4, "7 to 15": 11}, "modes_that_carry_the_most_heat": [{"branch": 1, "at": "q = (1/19, 0, 0)", "equivalent_wavevectors": 2, "frequency_cm-1": 10, "speed_km_per_s": 2.3, "lifetime_ps": 420, "percent_of_heat": 2.5}, {"branch": 2, "at": "q = (0, 1/13, 0)", "equivalent_wavevectors": 2, "frequency_cm-1": 11, "speed_km_per_s": 2.4, "lifetime_ps": 360, "percent_of_heat": 2.2}, {"branch": 3, "at": "q = (0, 0, 1/5)", "equivalent_wavevectors": 2, "frequency_cm-1": 20, "speed_km_per_s": 3.7, "lifetime_ps": 110, "percent_of_heat": 2.2}, {"branch": 2, "at": "q = (1/19, 0, 1/5)", "equivalent_wavevectors": 4, "frequency_cm-1": 19, "speed_km_per_s": 2.6, "lifetime_ps": 110, "percent_of_heat": 1.6}, {"branch": 1, "at": "q = (1/19, 1/13, 1/5)", "equivalent_wavevectors": 8, "frequency_cm-1": 20, "speed_km_per_s": 2.4, "lifetime_ps": 64, "percent_of_heat": 1.4}, {"branch": 3, "at": "q = (1/19, 0, 0)", "equivalent_wavevectors": 2, "frequency_cm-1": 23, "speed_km_per_s": 5.2, "lifetime_ps": 44, "percent_of_heat": 1.3}, {"branch": 1, "at": "q = (1/19, 0, 1/5)", "equivalent_wavevectors": 4, "frequency_cm-1": 14, "speed_km_per_s": 1.9, "lifetime_ps": 140, "percent_of_heat": 1.1}, {"branch": 1, "at": "q = (0, 0, 1/5)", "equivalent_wavevectors": 2, "frequency_cm-1": 10, "speed_km_per_s": 1.6, "lifetime_ps": 230, "percent_of_heat": 0.9}], "heat_capacity_weighted_anharmonic_linewidth_percent_of_frequency": 2.9, "cubic_forces_at_classical_thermal_displacements_percent_of_harmonic": 25, "four_phonon_percent_of_heat_carrying_phonons_scattering": 13, "tunnelling_percent_of_conductivity": 5}, "ground_state": {"method": "r²SCAN+rVV10", "program": "dft", "energy_above_hull_meV_per_atom": 37, "magnetic_order": "none"}, "notes_on_the_results": {"notes": ["The conductivity would be 18% higher without four-phonon scattering, and 1% lower in the relaxation-time approximation.", "Our own correction for the longest sound waves, which phono3py's mesh samples poorly, gives 7% of the conductivity.", "The grains' walls are taken to scatter every phonon. The conductivity in grains includes 0.18 W/(m K) of tunnelling, which was calculated again with the walls' scattering added to the modes' widths. The values by axis within one grain include tunnelling.", "Tunnelling isn't calculated again for the mean values without four-phonon scattering and with one isotope of each element, but is held at 0.18 W/(m K).", "By the fitted force constants, the lowest optical mode at Γ is 95 cm⁻¹, moving the atoms mostly along a, with 52% of its kinetic energy on Y and 48% on Se; and the lowest mode of the waves that double the cell, at the zone-boundary point q = (0, 0, 1), is 27 cm⁻¹, moving the atoms mostly along b, with 57% of its kinetic energy on Y and 43% on Se. Under 40 cm⁻¹ the fit can be off by tens of cm⁻¹, and can hide a weak instability. A mode can be low because its atoms are heavy, so these shares needn't show which atom is held most loosely.", "A separate calculation of its harmonic spectrum, by frozen waves, found no imaginary mode at its own wavevectors.", "The remaining notes are on the crystal's structure and ground state.", "The crystal lies 37 meV per atom above another structure of this formula, one built by analogy with a form of Sm₂Se₂S, in space group Cmcm."]}, "run_times": {"this_property": ["Drawing of randomly displaced supercells: 2 s on 4 vCPUs (AMD EPYC).", "r²SCAN+rVV10 single point, 94 runs: from 5 s (30 atoms, 8 k-points) to 22 s (30 atoms, 12 k-points) on 16 vCPUs, summing to 15 min.", "r²SCAN+rVV10 single point, 48 runs: from 16 s (20 atoms, 12 k-points) to 31 s (25 atoms, 9 k-points) on 4 vCPUs (Intel Xeon), summing to 17 min.", "r²SCAN DFPT permittivity and Born charges with their ground state (5 atoms, 120 k-points, 360-point k-mesh for the density and further k-points of its own for the field's response): 89 s on 4 vCPUs (Intel Xeon).", "phono3py and FourPhonon, phonon Boltzmann transport with three-phonon scattering and randomly sampled four-phonon processes, after a fit of force constants to given forces (5 atoms, 2,470 three-phonon q-points): 5.1 min on 16 vCPUs (AMD EPYC).", "Together these used 6.7 vCPU-hours."]}}